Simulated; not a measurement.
{"material": "Li", "structure_type": "space group Im-3m", "space_group": "Im-3m (229)", "method": "Plane-wave PAW DFT, on a perfect, fully ordered crystal. r²SCAN, PBEsol and RPBE each relaxed it at 0 K within its space group, and searched its primitive cell for a lower electronic or magnetic state. Each keeps its own lattice. The main method is r²SCAN, whose lattice and moments any further method takes, with no such search. Spin–orbit coupling is left out unless it's named. The linearised Boltzmann equation was solved with harmonic phonons and their couplings from density-functional perturbation theory. It leaves out thermal expansion, anharmonicity, defects, and scattering by other electrons or by spins. A mean resistivity is that of the mean conductivity. A mean free path is the Fermi surface's ρλ over the resistivity, unless it's weighted by the current.", "lab_check": "This method passed its lab check on elemental metals. At room temperature the main method differed from the measured phonon-limited resistivities of 7 nonmagnetic cubic metals by 8% on average (6 too low), and gave no value for one hexagonal one. In the one magnet, whose scattering by spins it leaves out, it was 55% too low. It differed from less certain values for Ru by 13% on average (all too low).", "conventional_cell_by_method": {"r²SCAN": {"a_A": 3.479}, "PBEsol": {"a_A": 3.4337}, "RPBE": {"a_A": 3.4803}}, "primitive_cell_in_r²SCAN": {"vectors_A": [[-1.7395, 1.7395, 1.7395], [1.7395, -1.7395, 1.7395], [1.7395, 1.7395, -1.7395]], "fractional_sites": [["Li", 0.0, 0.0, 0.0]]}, "by_method": {"r²SCAN": {"resistivity_uohm_cm": {"295 K": 9.87, "373 K": 12.8, "673 K": 23.6}, "at_295_K": {"mean_free_path_nm": 9.79, "current_weighted_mean_free_path_nm": 12.8}, "on_the_0_K_Fermi_surface": {"electron_phonon_coupling": 0.438, "transport_coupling": 0.513, "log_mean_phonon_meV": 16.0, "squared_plasma_energy_eV2": 48.4}}, "PBEsol": {"resistivity_uohm_cm": {"295 K": 11.0, "373 K": 14.3, "673 K": 26.1}, "at_295_K": {"mean_free_path_nm": 8.55, "current_weighted_mean_free_path_nm": 11.4}, "on_the_0_K_Fermi_surface": {"electron_phonon_coupling": 0.456, "transport_coupling": 0.542, "log_mean_phonon_meV": 15.5, "squared_plasma_energy_eV2": 45.2}}, "RPBE": {"resistivity_uohm_cm": {"295 K": 10.3, "373 K": 13.3, "673 K": 24.3}, "at_295_K": {"mean_free_path_nm": 9.42, "current_weighted_mean_free_path_nm": 12.0}, "on_the_0_K_Fermi_surface": {"electron_phonon_coupling": 0.417, "transport_coupling": 0.48, "log_mean_phonon_meV": 16.2, "squared_plasma_energy_eV2": 44.3}}}, "mean_resistivity_at_295_K": {"range_across_methods_as_percent_of_their_mean": 11.0, "over_copper's_in_the_same_functional": {"r²SCAN": 5.95, "PBEsol": 6.79, "RPBE": 5.5}}, "convergence_in_r²SCAN_at_295_K": {"meshes": {"electrons": [24, 24, 24], "phonons": [6, 6, 6], "scattering": [24, 24, 24]}, "compared_with": {"electrons": [36, 36, 36], "phonons": [9, 9, 9], "scattering": [34, 34, 34]}, "largest_change_of_the_resistivity_along_an_axis_percent": -0.2}, "run_times": ["r²SCAN relaxation of the crystal, with a search for lower electronic states, in the DFT code (1 atoms): 36 s on 16 vCPUs (Intel Xeon).", "PBEsol relaxation of the crystal, with a search for lower electronic states, in the DFT code (1 atoms): 22 s on 32 vCPUs (Intel Xeon).", "RPBE relaxation of the crystal, with a search for lower electronic states, in the DFT code (1 atoms): 11 s on 32 vCPUs (Intel Xeon).", "r²SCAN phonons and phonon-limited resistivity, in the DFT code, 2 runs (1 atoms): 61 to 112 s each on 32 vCPUs (AMD EPYC, Intel Xeon).", "PBEsol phonons and phonon-limited resistivity, in the DFT code (1 atoms): 122 s on 32 vCPUs (AMD EPYC).", "RPBE phonons and phonon-limited resistivity, in the DFT code, 2 runs (1 atoms): 42 to 88 s each on 32 vCPUs (AMD EPYC, AMD EPYC 9755).", "PBEsol phonons and phonon-limited resistivity, in the DFT code (1 atoms): 25 s on one H100.", "r²SCAN phonons and phonon-limited resistivity, in the DFT code (1 atoms): 51 s on one H100."]}